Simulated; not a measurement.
{"material": "amorphous SiO₂/largely crystalline HfO₂ with an oxide layer of 75% Ta and 25% Be", "family": "dipole layers between amorphous silica and largely crystalline hafnia", "design": {"dopant": "Ta", "codopant": "Be", "share": 25}, "added_cations_1e14_per_cm2": {"Be": 1.81, "Ta": 5.44}, "method": "Learned potentials made this structure. NEP89 quenched the two films, and PET-MAD relaxed them, and then, with every mass set to 25 u, melted the middle of the stack at 5000 K, held it at 3200 K for 4.5 ps, cooled it to 1400 K in 9 ps and then to 100 K, and relaxed it. r²SCAN at 500 eV (PAW, Γ point, dipole correction) then relaxed it for up to 12 steps, towards 0.12 eV/Å. Atoms tagged 0 stayed where the potentials put them, and those tagged 2 moved as one body. The undoped stacks' and crystalline oxides' values were calculated beforehand in the DFT code, with the same PAW files. A threshold shift is the vacuum step of a blank, which is the same stack with a layer of HfO₂, less this stack's.", "check_against_measurements": "This method missed its check: for six elements, differences between mean shifts were 0.32 V off, where 0.25 was allowed and predicting no change gives 0.44. That supports a large change's direction, and not its size. The other quantities are unchecked. No measured shift was compared for Be.", "limits": "There is no silicon channel, gate metal or fixed charge, and the layer was put at the interface by hand. The potentials have no explicit long-range electrostatics. PET-MAD's energies favour large dipoles more than r²SCAN's do, so it probably exaggerates differences between layers. The slab's free faces can set its gap. The melt's height is fixed by an assumed volume for each oxide, which the added thickness mostly repeats.", "note": "This is one small glass. Its step scatters from glass to glass by 0.6 to 1.2 V, depending on the layer, so only the mean of many is a prediction. A state's shares are as the DFT code divides it among the atoms, and another division would give other shares.", "zero_of_the_shifts": "The blank only adds HfO₂ to HfO₂, which should shift nothing, yet its vacuum step lies 0.26 ± 0.05 V from that of the stack with no layer, for an unknown cause. So the zero of these shifts is unsure by about that much, and those from the blank were mostly more negative than the measured ones. This layer's mean shift is negative from the blank and positive from the stack with no layer, so the calculation doesn't show which way it moves a threshold.", "threshold_shift_of_all_cells_V": {"mean": -0.051, "standard_error": 0.069, "cells": 128, "mean_from_the_stack_with_no_layer": 0.214}, "r2SCAN": {"vacuum_step_hafnia_less_silica_eV": -1.794, "slab_gap_eV": 3.935, "highest_filled_state_shares": {"O": 0.96, "Si": 0.01, "Hf": 0.02, "Be": 0.0, "Ta": 0.01}, "lowest_empty_state_shares": {"O": 0.34, "Si": 0.0, "Hf": 0.04, "Be": 0.0, "Ta": 0.62}, "threshold_shift_V": 0.844, "largest_force_left_eV_per_angstrom": 0.088, "dopants": {"Be": {"effective_coordination_number": 2.89, "oxygen_bond_angstrom": 1.546, "share_of_its_oxygens_on_Si": 0.6, "share_of_its_oxygens_on_Hf": 0.4}, "Ta": {"effective_coordination_number": 4.96, "oxygen_bond_angstrom": 1.935, "share_of_its_oxygens_on_Si": 0.24, "share_of_its_oxygens_on_Hf": 0.56}}, "Si_O_Si_bridges": 41, "oxygens_on_one_Si": 14, "O_O_bonds": 0}, "structure_from_the_learned_potentials": {"cell_angstrom": [10.5, 10.5, 29.0], "elements": "O O O O Si O O Si O O O Si O O Si O O Si O O O O O O O O O O Si O Si O Si O O Si O Si O O O O Si O Si O O Si O O Si Si Si O O Si O O O O O Si Si O Si Si O Si Si Si O O O O O O O O O O Hf Hf Hf Hf Hf O Hf O O Hf Hf O O O O O O O O Hf O O O Hf Hf O Hf O O Hf Hf O Hf O O Hf O O O O O O Hf O O Hf Hf Hf O O Hf Hf Hf O Hf O O O O O O O O O Be O Ta O O O O O Ta O Ta Ta O O Ta O O O O O O O O Be Ta", "tags": "0100001010110000100011001011011001110111011010101010100011111110001101102121212122212111221212222211221212211112222121111221121121112222111112211111111111111111111111111", "positions_angstrom": [[1.927, 1.31, 7.533], [8.336, 1.146, 13.122], [3.949, 4.829, 5.762], [0.362, 1.265, 5.412], [1.901, 1.433, 5.9], [4.692, 8.739, 5.278], [7.52, 4.638, 14.949], [2.369, 4.428, 5.892], [5.414, 5.945, 15.618], [0.579, 6.617, 7.336], [9.332, 8.939, 12.593], [6.043, 5.051, 14.365], [9.398, 4.539, 7.113], [5.057, 4.369, 7.962], [8.849, 8.543, 5.958], [2.846, 0.21, 5.386], [1.101, 1.226, 12.387], [0.757, 1.27, 8.649], [10.086, 7.746, 5.236], [2.122, 8.178, 5.757], [7.986, 4.128, 18.739], [5.525, 1.308, 13.809], [7.41, 8.107, 5.325], [7.438, 3.297, 8.338], [0.382, 5.209, 14.25], [5.612, 6.641, 6.571], [5.26, 8.123, 9.656], [1.439, 9.294, 11.726], [5.364, 5.053, 6.532], [8.886, 3.523, 10.804], [0.06, 5.529, 12.689], [6.166, 9.104, 7.396], [8.04, 3.655, 6.861], [0.67, 4.275, 11.811], [0.063, 5.108, 9.432], [8.803, 8.182, 9.134], [9.86, 1.13, 7.845], [1.847, 0.299, 11.238], [9.773, 4.725, 16.498], [0.637, 2.613, 9.588], [2.357, 2.89, 5.338], [10.134, 8.226, 10.069], [6.772, 8.05, 10.262], [6.804, 4.389, 6.05], [10.4, 3.8, 10.426], [1.598, 4.3, 7.347], [7.732, 9.298, 9.728], [5.981, 8.136, 6.088], [5.132, 2.592, 9.851], [1.528, 5.65, 5.137], [4.898, 1.108, 10.431], [9.491, 1.085, 6.258], [6.022, 3.74, 9.091], [8.904, 10.156, 5.806], [3.611, 9.394, 7.584], [0.962, 7.053, 5.818], [9.007, 5.8, 12.42], [0.731, 6.944, 12.21], [7.814, 6.936, 9.611], [1.183, 0.198, 9.758], [6.309, 4.89, 10.146], [6.841, 1.559, 12.676], [7.757, 8.45, 13.119], [8.875, 8.168, 7.532], [4.966, 9.235, 8.475], [0.256, 5.11, 7.851], [4.922, 3.851, 14.542], [5.561, 10.272, 14.51], [3.306, 9.262, 5.984], [0.15, 8.311, 11.619], [5.041, 0.158, 9.172], [8.444, 2.309, 6.038], [2.579, 6.584, 23.801], [2.585, 0.201, 20.252], [2.575, 1.335, 23.804], [1.25, 3.36, 17.343], [6.077, 9.024, 23.86], [5.777, 2.538, 19.424], [4.324, 1.374, 21.849], [6.721, 3.12, 12.522], [9.577, 5.213, 22.329], [4.327, 2.627, 23.434], [0.828, 7.876, 23.431], [7.897, 2.242, 19.754], [7.826, 7.877, 23.431], [4.306, 0.522, 18.403], [0.846, 7.283, 19.696], [9.308, 0.168, 20.19], [7.826, 1.377, 21.849], [0.827, 2.626, 23.432], [0.658, 0.943, 19.725], [2.578, 9.024, 23.863], [6.148, 5.676, 12.938], [0.828, 4.098, 22.043], [0.823, 1.375, 21.848], [2.577, 3.776, 23.861], [9.576, 6.581, 23.802], [7.824, 6.626, 21.847], [10.265, 7.482, 16.355], [10.036, 0.359, 13.909], [6.075, 6.583, 23.801], [9.577, 3.772, 23.855], [9.167, 7.794, 19.723], [2.579, 10.463, 22.334], [7.478, 4.73, 11.686], [6.077, 1.334, 23.804], [6.077, 5.213, 22.33], [6.1, 5.363, 20.303], [9.836, 5.374, 20.18], [7.894, 6.132, 19.619], [3.974, 1.807, 19.908], [7.826, 9.35, 22.043], [6.077, 10.463, 22.334], [9.578, 9.021, 23.855], [6.078, 3.775, 23.858], [7.742, 9.338, 19.52], [4.325, 6.624, 21.844], [3.051, 8.272, 16.875], [6.348, 0.04, 20.282], [6.207, 3.523, 16.874], [2.654, 5.01, 16.023], [4.327, 4.097, 22.044], [4.326, 7.875, 23.431], [7.68, 1.258, 18.114], [2.32, 5.444, 20.224], [7.827, 2.627, 23.432], [5.812, 1.586, 17.439], [4.569, 6.736, 19.742], [4.327, 9.348, 22.045], [2.986, 7.972, 19.532], [0.928, 4.204, 19.224], [2.694, 9.662, 18.235], [9.578, 10.462, 22.332], [0.831, 9.349, 22.045], [2.577, 5.212, 22.331], [7.826, 4.099, 22.042], [2.738, 0.116, 16.18], [6.819, 9.644, 13.714], [3.834, 2.647, 16.868], [9.131, 9.919, 15.392], [2.226, 2.722, 19.782], [9.577, 1.33, 23.804], [0.826, 6.624, 21.847], [0.972, 6.04, 18.093], [4.434, 2.48, 14.154], [7.809, 6.425, 17.432], [8.644, 8.294, 16.137], [7.779, 9.09, 17.569], [0.839, 9.209, 18.999], [5.81, 0.148, 16.037], [1.887, 7.188, 14.909], [1.364, 0.92, 17.861], [2.623, 8.926, 15.13], [6.133, 0.766, 11.439], [0.928, 5.88, 15.955], [4.404, 4.613, 16.569], [0.598, 1.841, 14.862], [9.998, 2.638, 19.616], [7.977, 4.671, 16.815], [3.414, 0.8, 11.138], [2.945, 2.203, 14.369], [1.107, 9.679, 14.34], [6.896, 7.932, 11.863], [4.252, 9.365, 14.202], [4.402, 5.496, 18.182], [7.952, 7.575, 14.482], [6.358, 7.751, 19.558], [1.65, 1.988, 13.633], [2.022, 1.987, 16.333]]}, "structure_after_r2SCAN": {"cell_angstrom": [10.5, 10.5, 29.0], "elements": "O O O O Si O O Si O O O Si O O Si O O Si O O O O O O O O O O Si O Si O Si O O Si O Si O O O O Si O Si O O Si O O Si Si Si O O Si O O O O O Si Si O Si Si O Si Si Si O O O O O O O O O O Hf Hf Hf Hf Hf O Hf O O Hf Hf O O O O O O O O Hf O O O Hf Hf O Hf O O Hf Hf O Hf O O Hf O O O O O O Hf O O Hf Hf Hf O O Hf Hf Hf O Hf O O O O O O O O O Be O Ta O O O O O Ta O Ta Ta O O Ta O O O O O O O O Be Ta", "tags": "0100001010110000100011001011011001110111011010101010100011111110001101102121212122212111221212222211221212211112222121111221121121112222111112211111111111111111111111111", "positions_angstrom": [[1.927, 1.31, 7.533], [8.412, 0.968, 13.134], [3.949, 4.829, 5.762], [0.362, 1.265, 5.412], [1.901, 1.433, 5.9], [4.692, 8.739, 5.278], [7.644, 4.416, 14.972], [2.369, 4.428, 5.892], [5.544, 5.686, 15.726], [0.579, 6.617, 7.336], [9.392, 8.77, 12.579], [6.153, 4.836, 14.436], [9.398, 4.539, 7.113], [5.057, 4.369, 7.962], [8.849, 8.543, 5.958], [2.846, 0.21, 5.386], [1.162, 1.077, 12.419], [0.757, 1.27, 8.649], [10.086, 7.746, 5.236], [2.122, 8.178, 5.757], [8.115, 3.849, 18.774], [5.631, 1.119, 13.817], [7.41, 8.107, 5.325], [7.438, 3.297, 8.338], [0.446, 5.046, 14.241], [5.612, 6.641, 6.571], [5.264, 8.117, 9.658], [1.472, 9.185, 11.65], [5.364, 5.053, 6.532], [8.898, 3.474, 10.786], [0.112, 5.427, 12.695], [6.166, 9.104, 7.396], [8.04, 3.655, 6.861], [0.696, 4.199, 11.785], [0.06, 5.092, 9.431], [8.807, 8.113, 9.128], [9.86, 1.13, 7.845], [1.881, 0.21, 11.213], [9.895, 4.452, 16.506], [0.661, 2.603, 9.577], [2.357, 2.89, 5.338], [10.149, 8.087, 10.048], [6.78, 7.957, 10.241], [6.804, 4.389, 6.05], [10.41, 3.774, 10.407], [1.598, 4.3, 7.347], [7.763, 9.217, 9.784], [5.981, 8.136, 6.088], [5.146, 2.566, 9.859], [1.528, 5.65, 5.137], [4.934, 1.077, 10.431], [9.491, 1.085, 6.258], [6.02, 3.727, 9.094], [8.904, 10.156, 5.806], [3.611, 9.394, 7.584], [0.962, 7.053, 5.818], [9.054, 5.721, 12.438], [0.8, 6.832, 12.211], [7.79, 6.86, 9.512], [1.175, 0.178, 9.751], [6.307, 4.836, 10.198], [6.93, 1.424, 12.677], [7.829, 8.23, 13.09], [8.875, 8.168, 7.532], [4.966, 9.235, 8.475], [0.256, 5.11, 7.851], [5.033, 3.629, 14.591], [5.668, 10.068, 14.482], [3.306, 9.262, 5.984], [0.199, 8.176, 11.582], [5.079, 0.157, 9.153], [8.444, 2.309, 6.038], [2.708, 6.315, 23.834], [2.722, -0.072, 20.286], [2.703, 1.066, 23.837], [1.367, 3.097, 17.393], [6.205, 8.755, 23.892], [5.916, 2.24, 19.454], [4.452, 1.105, 21.882], [6.827, 2.994, 12.559], [9.706, 4.944, 22.362], [4.456, 2.359, 23.467], [0.957, 7.607, 23.464], [8.032, 1.958, 19.782], [7.954, 7.608, 23.464], [4.428, 0.249, 18.409], [0.976, 7.009, 19.72], [9.426, -0.107, 20.221], [7.955, 1.108, 21.882], [0.956, 2.357, 23.465], [0.785, 0.651, 19.756], [2.706, 8.756, 23.896], [6.208, 5.533, 13.038], [0.957, 3.829, 22.076], [0.952, 1.107, 21.88], [2.706, 3.507, 23.894], [9.704, 6.312, 23.834], [7.953, 6.358, 21.88], [10.346, 7.224, 16.353], [10.116, 0.134, 13.914], [6.204, 6.314, 23.834], [9.706, 3.503, 23.888], [9.28, 7.525, 19.744], [2.708, 10.194, 22.368], [7.505, 4.641, 11.718], [6.205, 1.066, 23.837], [6.205, 4.944, 22.363], [6.232, 5.084, 20.335], [9.964, 5.103, 20.214], [8.022, 5.854, 19.643], [4.108, 1.52, 19.934], [7.955, 9.081, 22.076], [6.206, 10.194, 22.367], [9.706, 8.752, 23.888], [6.206, 3.506, 23.891], [7.857, 9.059, 19.531], [4.453, 6.356, 21.877], [3.181, 8.038, 16.858], [6.468, -0.246, 20.315], [6.347, 3.225, 16.892], [2.761, 4.755, 16.037], [4.455, 3.829, 22.077], [4.455, 7.606, 23.464], [7.81, 0.958, 18.156], [2.441, 5.196, 20.256], [7.956, 2.359, 23.465], [5.95, 1.302, 17.457], [4.695, 6.443, 19.769], [4.456, 9.079, 22.078], [3.142, 7.707, 19.531], [1.056, 3.925, 19.264], [2.829, 9.388, 18.251], [9.707, 10.194, 22.365], [0.959, 9.08, 22.078], [2.706, 4.944, 22.364], [7.955, 3.83, 22.075], [2.811, -0.134, 16.176], [6.906, 9.446, 13.658], [3.96, 2.373, 16.883], [9.239, 9.69, 15.401], [2.377, 2.466, 19.826], [9.706, 1.062, 23.837], [0.954, 6.355, 21.88], [1.089, 5.78, 18.111], [4.531, 2.269, 14.18], [7.941, 6.139, 17.457], [8.731, 8.055, 16.128], [7.867, 8.814, 17.573], [0.973, 8.93, 19.02], [5.942, -0.097, 16.016], [1.994, 6.95, 14.936], [1.51, 0.666, 17.91], [2.734, 8.697, 15.113], [6.177, 0.706, 11.42], [1.038, 5.637, 15.964], [4.506, 4.33, 16.605], [0.699, 1.575, 14.92], [10.141, 2.357, 19.644], [8.101, 4.389, 16.842], [3.45, 0.714, 11.12], [3.049, 1.981, 14.399], [1.21, 9.444, 14.31], [6.96, 7.711, 11.831], [4.351, 9.17, 14.177], [4.501, 5.174, 18.239], [8.016, 7.378, 14.473], [6.482, 7.464, 19.572], [1.743, 1.744, 13.693], [2.132, 1.731, 16.363]]}, "run_times": ["melt and quench of 2 cells with the learned potential PET-MAD, 64 runs (169 atoms): 2,091 to 5,476 s each on 4 vCPUs (AMD EPYC, Intel Xeon).", "r²SCAN relaxation, 128 runs (169 atoms): 141 to 1,250 s each on 16 vCPUs (AMD EPYC, Intel Xeon).", "HSE06 single point, 4 runs (169 atoms): 439 to 1,078 s each on 16 vCPUs (AMD EPYC, Intel Xeon)."]}